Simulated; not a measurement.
{"formula": "Ca7Si3N2", "space_group": "P2/m", "property": "electric field gradients and quadrupole couplings", "method": {"name": "r²SCAN", "program": "dft", "known_error": "In our tests on 74 crystals, 83 quadrupole couplings of various elements lay typically 10% from the measured ones, and within 25% four times in five, though small ones can be far off."}, "notes": ["The gradients are for atoms at rest. Vzz is the tensor's principal value of largest size. A coupling is the size of eQVzz/h, for the isotope's tabulated quadrupole moment Q (Stone, IAEA, INDC(NDS)-0833, 2021). A site's number counts its element's sites in the structure's order."], "caution": "Some of these results are doubtful; see the notes after them.", "values": {"sites": {"Ca1": {"Vzz_1e21_V_per_m2": -7.25, "asymmetry": 0.02, "isotope": "43Ca", "quadrupole_coupling_size_MHz": 7.15, "highest_NQR_line_MHz": 1.53}, "Ca2": {"Vzz_1e21_V_per_m2": -5.39, "asymmetry": 0.5, "isotope": "43Ca", "quadrupole_coupling_size_MHz": 5.32, "highest_NQR_line_MHz": 1.11}, "Ca3": {"Vzz_1e21_V_per_m2": -9.56, "asymmetry": 0.02, "isotope": "43Ca", "quadrupole_coupling_size_MHz": 9.43, "highest_NQR_line_MHz": 2.02}, "Ca4": {"Vzz_1e21_V_per_m2": -9.31, "asymmetry": 0.11, "isotope": "43Ca", "quadrupole_coupling_size_MHz": 9.18, "highest_NQR_line_MHz": 1.97}, "Si1": {"Vzz_1e21_V_per_m2": 0.57, "asymmetry": 0.09}, "Si2": {"Vzz_1e21_V_per_m2": 4.27, "asymmetry": 0.85}, "N": {"Vzz_1e21_V_per_m2": 0.61, "asymmetry": 0.56, "Vzz_axis": "along b (towards a neighbouring Ca)", "isotope": "14N", "quadrupole_coupling_size_MHz": 0.3, "highest_NQR_line_MHz": 0.267}}}, "structure": {"cell": {"a": 4.751, "b": 4.775, "c": 11.877, "beta": 100.37}, "sites": [["Ca", "1a", 0, 0, 0], ["Ca", "2m", 0.1902, 0, 0.402], ["Ca", "2m", 0.4116, 0, 0.8049], ["Ca", "2n", 0.0881, 0.5, 0.1907], ["Si", "1e", 0.5, 0.5, 0], ["Si", "2n", 0.3393, 0.5, 0.5695], ["N", "2m", 0.0932, 0, 0.2092]], "relaxed_in": "r²SCAN", "starting_structure": "a calculated one from the Alexandria database"}, "ground_state": {"method": "r²SCAN", "program": "dft", "energy_above_hull_meV_per_atom": 80, "magnetic_order": "none"}, "notes_on_the_results": {"notes": ["By Löwdin's projections, N's p orbital along the axis of Vzz holds 1.44 electrons, and the two across it 1.46 each on average. These counts move charge from anions to cations, so they compare only between sites with like neighbours, and to about 0.03 electron. In our tests an imbalance of under 0.2 electron followed the gradient poorly.", "At Ca1, Ca2, Ca3, Ca4, Si1 and Si2, a coarser mesh of k-points may change the gradient by up to a quarter, or by 0.04 × 10²¹ V/m² where it is small.", "Where the asymmetry is near 1, Vzz's sign and axis say little."]}, "run_times": {"this_property": ["r²SCAN single point with electric field gradients, 2 runs (12 atoms): 10 s (336 k-points) and 14 s (770 k-points) on 16 vCPUs (AMD EPYC).", "r²SCAN single point (12 atoms, 336 k-points): 13 s on 16 vCPUs (AMD EPYC).", "Together these used 9.9 vCPU-minutes."]}}